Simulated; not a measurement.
{"formula": "MgNi15Ge4", "space_group": "P4/mmm", "property": "Bader charges", "method": {"name": "r²SCAN, with Bader's analysis of the density", "program": "our DFT code", "known_error": "In our tests on over 100 crystals, our DFT code's and VASP's mean charges of an element differed by 0.01 e in the median, and by about 0.3 e at most, in perchlorates, where our DFT code's match a calculation with all the electrons."}, "notes": ["Sites are numbered by element in the order of the structure's list, and are given only where an element's atoms differ by 0.05 e or more.", "A Bader charge is not an oxidation state: in a salt it's usually smaller, and in an alloy it also counts how the atoms share the space.", "Our own script averages the atoms' charges, and gives any maximum of the density on a bond between two like atoms of a non-metal or metalloid to those atoms.", "Electrons between the atoms, as in an electride, count as an atom's unless the density has a maximum there.", "The remaining notes are on the crystal's structure and ground state.", "r²SCAN can give a metal moments that are too large, or that the real one lacks, and can choose the wrong order."], "caution": "The crystal's structure or ground state is in some doubt; see the notes after the results.", "structure": {"cell": {"a": 3.547, "c": 17.74}, "sites": [["Mg", "1a", 0, 0, 0], ["Ni", "1c", 0.5, 0.5, 0], ["Ni", "2e", 0, 0.5, 0.5], ["Ni", "2h", 0.5, 0.5, 0.2038], ["Ni", "2h", 0.5, 0.5, 0.401], ["Ni", "4i", 0, 0.5, 0.1045], ["Ni", "4i", 0, 0.5, 0.3016], ["Ge", "2g", 0, 0, 0.201], ["Ge", "2g", 0, 0, 0.4008]], "relaxed_in": "r²SCAN", "starting_structure": "a calculated one from the Alexandria database"}, "values": {"mean_charges_e": {"Mg": 1.59, "Ni": -0.16, "Ge": 0.22}, "charges_of_unlike_sites_e": {"Ni1": -0.53, "Ni2": -0.08, "Ni3": -0.08, "Ni4": -0.07, "Ni5": -0.3, "Ni6": -0.07}, "mean_basin_volumes_Å3": {"Mg": 4.7, "Ni": 11.3, "Ge": 12.3}}, "ground_state": {"method": "r²SCAN", "program": "our DFT code", "energy_above_hull_meV_per_atom": 23, "magnetic_order": "ferromagnetic", "kind_of_order_is_decided_in_this_method": false}, "notes_on_the_results": {"notes": ["The remaining notes are on the crystal's structure and ground state.", "The magnetic order is undecided, since the lowest states are too close to rank with confidence."]}, "run_times": {"this_property": ["Our DFT code, r²SCAN single point with Bader charges (20 atoms, 968 k-points, spin-polarised): 2.8 min on 16 vCPUs (AMD EPYC)."]}}